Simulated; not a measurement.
{"formula": "EuRuGa", "space_group": "P4/nmm", "property": "relaxed structure and formation energy", "method": {"name": "r²SCAN", "program": "dft", "known_error": "On alloys and other crystals with few anions or none in our tests, it missed measured formation enthalpies by 0.05 eV per atom and volumes by 1.5% on average. Its competing phases and elements may have used any of our builds. Put on one zero, their energies agreed within 0.13 meV per atom in nine of ten, but about one magnetic run in fifty ended in another state."}, "notes": ["A learned potential took the relaxation's first steps, and DFT finished it. No distortion of lower symmetry was looked for, except any that an order of spins or orbitals brings, so the crystal may be unstable against one.", "The hull is built from a list of measured and predicted phases of these elements, in the same method. Most of those were relaxed by a learned potential and then loosely by DFT, which in a few left the potential's cell as it was.", "In our tests the cohesive energies of 22 transition metals missed by 0.4 eV per atom on average, and a compound carries its elements' errors in proportion.", "The states at the Fermi level are averaged over about 0.1 eV.", "Our list of phases has no other structure of this formula, so none was compared.", "r²SCAN puts Eu's filled 4f levels too high, which narrows the gap of a compound of divalent Eu or closes it, and its volume can be 5% too small.", "r²SCAN can choose the wrong magnetic order in a metal."], "caution": "Some of these results are doubtful; see the notes after them.", "structure": {"origin_choice": 2, "cell": {"a": 4.506, "c": 6.523}, "sites": [["Eu", "2c", 0.25, 0.25, 0.3109], ["Ru", "2a", 0.75, 0.25, 0], ["Ga", "2c", 0.25, 0.25, 0.8323]], "relaxed_in": "r²SCAN", "before_relaxation": {"source": "a guess, made by putting other elements into another crystal's structure, and relaxing or resizing it with learned potentials", "space_group": "P4/nmm", "origin_choice": 2, "cell": {"a": 4.488, "c": 6.608}, "sites": [["Eu", "2c", 0.25, 0.25, 0.3149], ["Ru", "2a", 0.75, 0.25, 0], ["Ga", "2c", 0.25, 0.25, 0.8362]]}}, "values": {"formation_energy_eV_per_atom": -0.42, "energy_above_hull_meV_per_atom": 0, "cohesive_energy_eV_per_atom": 4.19, "band_gap_eV": 0.0, "states_at_fermi_level_per_eV_per_atom": 1.11, "unenhanced_sommerfeld_coefficient_mJ_per_K2_per_mol_of_atoms": 2.61, "density_g_per_cm3": 8.09, "volume_Å3_per_atom": 22.07, "magnetic_order": "ferromagnetic", "kind_of_order_is_decided_in_this_method": false, "net_moment_μB_per_formula_unit": 6.92, "dimensions_of_bonding": 3, "is_polar": false, "nearest_neighbours_Å": {"Ru–Ga": 2.5, "Eu–Ru": 3.03}, "neighbours": {"Eu": "4 Ru at 3.03 Å and 6 Ga (1 at 3.12, 4 at 3.32 and 1 at 3.40 Å)", "Ru": "4 Ga at 2.50 Å, 4 Eu at 3.03 Å and 4 Ru at 3.19 Å", "Ga": "4 Ru at 2.50 Å and 6 Eu (1 at 3.12, 4 at 3.32 and 1 at 3.40 Å)"}, "shortest_distances_of_other_pairs_Å": {"Ga–Ga": 3.86}, "lowest_mixture_of_other_formulas": [{"formula": "Eu3Ru2Ga3", "space_group": "Cmcm", "share_of_atoms": 0.889, "formation_energy_eV_per_atom": -0.435, "structure_is_by_analogy": true}, {"formula": "Ru", "share_of_atoms": 0.111}], "energy_above_that_mixture_meV_per_atom": -33}, "notes_on_the_results": {"notes": ["The formation energy is relative to distorted bcc Eu (antiferromagnetic in r²SCAN), hcp Ru and α-Ga.", "The relaxed crystal is itself among the listed phases, one built by analogy with a form of SrRuGa.", "The magnetic order is undecided, since the lowest states are too close to rank with confidence."]}, "run_times": {"relaxation_and_ground_state": ["The learned potential PET-OMat, first guess at the structure, which DFT may not use (6 atoms): 10 s on 4 vCPUs (AMD EPYC).", "r²SCAN single point, 9 runs (spin-polarised): from 12 s (6 atoms, 64 k-points) to 50 s (12 atoms, 128 k-points, light settings) on 4 vCPUs (Intel Xeon), summing to 4.5 min.", "r²SCAN single point, 4 runs (spin-polarised): from 11 s (12 atoms, 128 k-points, light settings) to 50 s (24 atoms, 64 k-points, light settings) on 16 vCPUs (Intel Xeon), summing to 1.8 min.", "r²SCAN relaxation (6 atoms, 294 k-points, spin-polarised, 5 steps): 17 s on 16 vCPUs (Intel Xeon).", "r²SCAN single point with band energies (6 atoms, 648 k-points, bands at 160 k-points, spin-polarised): 12 s on 16 vCPUs (Intel Xeon).", "Together these used 55 vCPU-minutes."]}}